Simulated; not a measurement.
{"formula": "BaSrNi4Ge2", "space_group": "P-6m2", "property": "surface energy and work function", "of": {"face": "(0 0 0 1)", "termination": "half a plane of Ba, with Ni at 2.45 Å beneath it as cut"}, "method": {"name": "r²SCAN on a slab", "program": "dft", "known_error": "In our r²SCAN tests, work functions were 0.2 eV too low on average and up to 0.7 (37 faces of 16 crystals), and five elements' mean surface energies within 21% of measurement; compounds' are untested."}, "notes": ["The slab has no spin, so any moment that Ni would take up at the face is left out.", "The surface stress is rough: in our test on one face of a metal, it went from 0.8 to 1.9 N/m with the mesh and the thickness.", "The cut leaves half of one plane on each side, and a face that ends in a whole plane can have very different values.", "The cut breaks 27.3 Ba–Ni (3.11 to 3.41 Å) and 20.5 Ba–Ge (3.67 Å) bonds per nm², for the two new faces together.", "The slab is bare and stoichiometric. A learned potential (PET-OMat) chose its cut and starting positions, from which r²SCAN relaxed it. A reconstruction may have been missed, and no other thickness was tried."], "caution": "Some of these results are doubtful; see the notes after them.", "values": {"surface_energy_J_per_m2": 0.82, "work_function_eV": 1.96, "tensile_surface_stress_averaged_over_directions_N_per_m": 0.7, "outer_atoms_move_out_from_slab_middle_A": {"Ba": -0.34}}, "structure": {"cell": {"a": 4.112, "c": 10.798}, "sites": [["Ba", "1a", 0, 0, 0], ["Sr", "1d", "1/3", "2/3", 0.5], ["Ni", "2g", 0, 0, 0.2881], ["Ni", "2h", "1/3", "2/3", 0.2267], ["Ge", "2i", "2/3", "1/3", 0.2587]], "relaxed_in": "r²SCAN", "starting_structure": "a calculated one from the Open Quantum Materials Database", "slab": {"atoms": 16, "thickness_A": 10.8, "surface_cell": {"a": 4.11, "b": 7.12, "gamma": 90.0}}}, "ground_state": {"method": "r²SCAN", "program": "dft", "energy_above_hull_meV_per_atom": 21, "magnetic_order": "none"}, "notes_on_the_results": {"notes": ["Those differ slightly, which adds to the error of any difference between the runs, and can by itself fail a check."]}, "run_times": {"this_property": ["The learned potential PET-OMat, first guess at the structure, which DFT may not use (8 atoms): 10 s on 4 vCPUs (AMD EPYC).", "The learned potential PET-OMat, screening and relaxations of candidate slabs, 3 runs (at most 112 atoms): from 57 s (1 face) to 3.8 min (13 faces) on 16 vCPUs (AMD EPYC), summing to 5.7 min.", "r²SCAN relaxation in a fixed cell, 6 runs (cell with vacuum): from 37 s (16 atoms, 54 k-points, 5 steps) to 9.2 min (64 atoms, 20 k-points, 6 steps) on 16 vCPUs (Intel Xeon), summing to 22 min.", "r²SCAN single point (16 atoms, 112 k-points, cell with vacuum): 1.8 min on 16 vCPUs (Intel Xeon).", "r²SCAN single point, 9 runs: from 51 s (24 atoms, 84 k-points, cell with vacuum) to 8.8 min (64 atoms, 35 k-points, cell with vacuum) on 16 vCPUs (Intel Xeon), summing to 27 min.", "r²SCAN single point, 2 runs (8 atoms): 3.3 min (1,596 k-points) and 4.9 min (1,400 k-points) on 4 vCPUs (Intel Xeon).", "Together these used 16 vCPU-hours.", "These runs were for 6 cuts of its faces together."]}}